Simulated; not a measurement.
{"formula": "NbMnSn4", "space_group": "P6_222", "property": "Mössbauer parameters", "of": {"nucleus": "119Sn"}, "method": {"name": "r²SCAN", "program": "dft", "known_error": "In our tests its isomer shifts missed 27 measured ones by 0.12 mm/s on average, and its splittings were typically a quarter off, and too large for tin(II)."}, "notes": ["The parameters are for atoms at rest. Velocities are for the γ ray of 23.87 keV. The splitting has the sign of eQVzz, for the excited level's tabulated quadrupole moment Q of −132 mb (Stone, IAEA, INDC(NDS)-0833, 2021). A site's number counts its element's sites in the structure's order.", "The hyperfine field rests on the calculated magnetic order, leaves out its orbital and dipolar parts, and isn't given as a value. At Sb in Pd₂MnSb it was 15% too large (Phys. Rev. C 13, OSTI 7362589).", "The isomer shift is against CaSnO₃ or SnO₂, from the density at the nucleus by a straight line that is fitted to the measured shifts of 27 sites. How well it ranks similar crystals hasn't been tested.", "Spin–orbit coupling is left out, which can move the gradients at and beside Sn. In our tests it moved some heavy elements' by next to nothing, and Bi's in Bi₂Se₃ by over half.", "The gradients are those of the magnetic state, whose order, uneven filling of the orbitals or slight distortion can give a site a gradient or an asymmetry that the structure's symmetry forbids.", "The remaining notes are on the crystal's structure and ground state.", "r²SCAN puts grey tin, the reference for Sn, about 0.1 eV per atom too far below white tin, the metal (against the real difference in Mehl et al., arXiv:2010.07168). So a metal's formation energy can be about 0.1 eV too high for each Sn atom, as our fit to measured intermetallics also finds, with a wide scatter. That changes its energy above the hull only where elemental Sn is a competing phase.", "A non-collinear magnetic order, of which none was calculated, may be lower.", "r²SCAN can give a metal moments that are too large, or that the real one lacks, and can choose the wrong order."], "structure": {"cell": {"a": 5.7, "c": 14.068}, "sites": [["Nb", "3c", 0.5, 0, 0], ["Mn", "3a", 0, 0, 0], ["Sn", "6f", 0.5, 0, 0.388], ["Sn", "6j", 0.1704, 0.3408, 0.5]], "relaxed_in": "r²SCAN", "starting_structure": "a guess, made by putting other elements into another crystal's structure, and relaxing or resizing it with learned potentials"}, "values": {"sites": {"Sn1": {"isomer_shift_mm_per_s": 2.25, "quadrupole_splitting_mm_per_s": 1.96, "Vzz_1e21_V_per_m2": -23.4, "asymmetry": 0.2, "Vzz_axis": "at right angles to c", "contact_hyperfine_field_T": null}, "Sn2": {"isomer_shift_mm_per_s": 2.25, "quadrupole_splitting_mm_per_s": 2.61, "Vzz_1e21_V_per_m2": -30.9, "asymmetry": 0.36, "Vzz_axis": "at 17° to its shortest bond (to Nb)", "contact_hyperfine_field_T": null}}, "mean_isomer_shift_mm_per_s": 2.25}, "ground_state": {"method": "r²SCAN", "program": "dft", "energy_above_hull_meV_per_atom": 16, "magnetic_order": "ferromagnetic"}, "notes_on_the_results": {"notes": ["At Sn1 the calculation gives a contact hyperfine field of −1.4 T, counted as positive along the crystal's net spin moment.", "At Sn2 the calculation gives a contact hyperfine field of +2.8 T, counted as positive along the crystal's net spin moment.", "By Löwdin's projections, Sn1's valence shell holds 1.52 s and 2.62 p electrons, of which the p orbital along the axis of Vzz holds 1.03 electrons, and the two across it 0.80 each on average; Sn2's valence shell holds 1.50 s and 2.59 p electrons, of which the p orbital along the axis of Vzz holds 1.06 electrons, and the two across it 0.77 each on average. These counts move charge from anions to cations, so they compare only between sites with like neighbours, and to about 0.03 electron. In our tests such counts followed large changes of a gradient, but not always those of about 10%. In a few test crystals an s electron was worth about +3.6 mm/s of shift, and a p electron −0.4."]}, "run_times": {"this_property": ["r²SCAN single point with electric field gradients, 2 runs (18 atoms, spin-polarised): 88 s (324 k-points) and 2.1 min (605 k-points) on 16 vCPUs (AMD EPYC).", "r²SCAN single point (18 atoms, 324 k-points, spin-polarised): 92 s on 16 vCPUs (AMD EPYC).", "Together these used 82 vCPU-minutes."]}}